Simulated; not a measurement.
{"formula": "Sr2Pd3AuAl4", "space_group": "P-4m2", "property": "electric field gradients and quadrupole couplings", "method": {"name": "r²SCAN", "program": "our DFT code", "known_error": "These runs use's own PAW data, which differ from the ground state's."}, "notes": ["The gradients are for atoms at rest. Vzz is the tensor's principal value of largest size. A coupling is the size of eQVzz/h, for the isotope's tabulated quadrupole moment Q (Stone, IAEA, INDC(NDS)-0833, 2021). A site's number counts its element's sites in the structure's order.", "Spin–orbit coupling is left out, which can move the gradients at and beside Au. In our tests it moved some heavy elements' by next to nothing, and Bi's in Bi₂Se₃ by over half."], "values": {"sites": {"Sr": {"Vzz_1e21_V_per_m2": 1.54, "asymmetry": 0.34, "isotope": "87Sr", "quadrupole_coupling_size_MHz": 11.4, "highest_NQR_line_MHz": 1.88}, "Pd1": {"Vzz_1e21_V_per_m2": 8.1, "asymmetry": 0.0, "isotope": "105Pd", "quadrupole_coupling_size_MHz": 129, "highest_NQR_line_MHz": 38.8}, "Pd2": {"Vzz_1e21_V_per_m2": -1.04, "asymmetry": 0.23, "isotope": "105Pd", "quadrupole_coupling_size_MHz": 16.5, "highest_NQR_line_MHz": 4.91}, "Au": {"Vzz_1e21_V_per_m2": 17.3, "asymmetry": 0.0, "Vzz_axis": "along c", "isotope": "197Au", "quadrupole_coupling_size_MHz": 229, "highest_NQR_line_MHz": 115}, "Al1": {"Vzz_1e21_V_per_m2": 0.48, "asymmetry": 0.0, "isotope": "27Al", "quadrupole_coupling_size_MHz": 1.69, "highest_NQR_line_MHz": 0.507}, "Al2": {"Vzz_1e21_V_per_m2": 0.5, "asymmetry": 0.0, "isotope": "27Al", "quadrupole_coupling_size_MHz": 1.77, "highest_NQR_line_MHz": 0.531}, "Al3": {"Vzz_1e21_V_per_m2": -0.6, "asymmetry": 0.56, "isotope": "27Al", "quadrupole_coupling_size_MHz": 2.12, "highest_NQR_line_MHz": 0.604}}}, "structure": {"cell": {"a": 4.484, "c": 10.145}, "sites": [["Sr", "2g", 0, 0.5, 0.2463], ["Pd", "1a", 0, 0, 0], ["Pd", "2g", 0, 0.5, 0.6248], ["Au", "1b", 0.5, 0.5, 0], ["Al", "1c", 0.5, 0.5, 0.5], ["Al", "1d", 0, 0, 0.5], ["Al", "2g", 0, 0.5, 0.8771]], "relaxed_in": "r²SCAN", "starting_structure": "a calculated one from the Alexandria database"}, "ground_state": {"method": "r²SCAN", "program": "our DFT code", "energy_above_hull_meV_per_atom": 66, "magnetic_order": "none"}, "notes_on_the_results": {"notes": ["By Löwdin's projections in our DFT code, Au's d orbitals hold 9.59 electrons, and dxy + dx²−y² − (dxz + dyz)/2 − dz² is −0.02, with z along the axis of Vzz. These counts move charge from anions to cations, so they compare only between sites with like neighbours, and to about 0.03 electron. A positive imbalance makes Vzz more positive, but uneven p orbitals, which aren't counted, often outweigh it.", "The gradient at Pd1 and Pd2 is what is left of large parts that cancel. In our repeats of gradients over 0.3 × 10²¹ V/m² that passed our other checks, our DFT code's and VASP's sizes differed by over a quarter at 3 of 36 sites of Pd.", "The gradient at Au is less sure than the known error says. Those of linear gold(I) were 11 to 38% too small, and those of square-planar gold(III) up to 1.9 mm/s off, most of all where the measured one is near zero.", "At Sr, Pd1, Pd2, Al1, Al2 and Al3, a coarser mesh of k-points may change the gradient by up to a quarter, or by 0.04 × 10²¹ V/m² where it is small."]}, "run_times": {"this_property": ["Our DFT code, r²SCAN single point with electric field gradients (10 atoms, 1,960 k-points): 2.9 min on 4 vCPUs (Intel Xeon).", "Our DFT code, r²SCAN single point with electric field gradients on a coarser k-mesh as a check (10 atoms, 968 k-points): 34 s on 4 vCPUs (Intel Xeon).", "Our DFT code, r²SCAN single point (10 atoms, 432 k-points): 34 s on 4 vCPUs (AMD EPYC).", "Together these used 16 vCPU-minutes."]}}